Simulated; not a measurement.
{"formula": "RhIn6Bi2", "space_group": "P-62m", "property": "optical response and colour of a metal", "method": {"name": "r²SCAN+rVV10", "program": "dft", "known_error": "In our tests on 21 metals, its reflectance near 633 nm missed the measured one by 4 percentage points in the median, but by 19 to 28 in copper, TiN and AuAl₂, and in an earlier test by 38 in VN."}, "notes": ["The spectrum is that of independent particles, without local fields or spin–orbit coupling. The free electrons' damping isn't calculated, but taken as 0.1 eV. The transitions between bands are smeared by 0.1 eV, and their lifetimes, which would smooth peaks and dips, are left out.", "A reflectance is a flat surface's at normal incidence, and the colour is that of its mirror reflection in daylight. They and ε are means over polarisations. The film is free-standing and has that mean ε, and the sunlight is AM1.5G. The sphere is far smaller than the wavelength, and a value for a range is a mean over photon energy. The dip is the lowest clear local minimum from 390 to 750 nm, and its place is only rough.", "The lowest plasmon is taken as the first energy at which ε₁ rises through zero with an ε₂ under 2, or under 5 if that zero is sharp. The strongest peak of energy loss can lie far higher. Over 8 eV ε₁ often grazes zero, so the plasmon can be many eV wide, and another zero could have counted. Its energy hasn't been tested against measurement."], "values": {"unscreened_plasma_energy_of_free_electrons_eV": 5.01, "polarisation_of_plasmon_and_onset": "none, as they are those of the mean ε", "lowest_plasmon_eV": 12.13, "interband_onset_eV": null, "reflectance_percent": {"450 nm": 66, "550 nm": 72, "633 nm": 69, "650 nm": 69}, "permittivity_at_633_nm": {"ε1": -14, "ε2": 29}, "dip_in_reflectance": {"wavelength_nm": 420, "reflectance_percent": 65}, "interband_ε2": {"0.5 eV": 102, "0.75 eV": 85, "1 eV": 55, "1.25 eV": 51, "1.5 eV": 41, "2 eV": 29, "3 eV": 15, "5 eV": 4.1}, "plasmonic_quality_−ε1/ε2_at_633_nm": 0.5, "colour_CIELAB": {"L*": 88, "a*": -3, "b*": 4, "C*": 5}, "sunlight_absorbed_by_an_opaque_piece_percent": 28, "daylight_through_a_10_nm_film_percent": 15, "width_of_hyperbolic_range_eV": 0.0, "absorption_of_a_small_sphere_in_water_um2_per_um3": {"400 to 700 nm": 11, "700 to 1350 nm": 3.0}, "mean_interband_ε2_from_800_to_2500_nm": 65}, "structure": {"cell": {"a": 7.919, "c": 4.228}, "sites": [["Rh", "1a", 0, 0, 0], ["In", "3f", 0.355, 0, 0], ["In", "3g", 0.7683, 0, 0.5], ["Bi", "2d", "1/3", "2/3", 0.5]], "relaxed_in": "r²SCAN+rVV10", "starting_structure": "a calculated one from the Alexandria database"}, "ground_state": {"method": "r²SCAN+rVV10", "program": "dft", "energy_above_hull_meV_per_atom": 77, "magnetic_order": "none"}, "notes_on_the_results": {"notes": ["The free electrons' plasma energy is 5.01 eV (5.0 across c and 5.1 along c). With the transitions between bands, the lowest plasmon lies at 12.13 eV, where the mean ε₁ rises through zero and ε₂, with the free electrons' part, is 0.42.", "The mean ε₂ of the transitions between bands is already over 1 at 0.3 eV, the lowest energy that is looked at, so no onset is given. A clear window, in which it stays under 1 just above the plasmon, is looked for only where the plasmon lies under 5 eV.", "At 633 nm, by axis, ε is −21 + 30i across c and −1.8 + 28i along c. Depending on the polarisation, it reflects 74% across c and 60% along c, a contrast of 14 points.", "The absorption of a small sphere of it in water has no strong, clear peak between 0.5 and 5 eV, but rises to 102 μm² per μm³ by 5 eV. The sphere's plasmon needs ε₁ near −3.5 and a small ε₂."]}, "run_times": {"this_property": ["r²SCAN+rVV10 single point with independent-particle optics (9 atoms, 360 k-points, 133 bands, k·p interpolation between the k-points): 1.7 min on 4 vCPUs (AMD EPYC)."]}}